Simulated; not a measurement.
{"formula": "CsKCeF6", "space_group": "P-31c", "property": "spin–orbit splittings at the band edges", "method": {"name": "r²SCAN with spin–orbit coupling", "program": "dft", "known_error": "In our tests on 11 semiconductors with no atom heavier than tellurium, r²SCAN's split-off energies were typically 5% under the measured ones (in Carrier and Wei, arXiv:cond-mat/0403409), while its gaps are usually too narrow, and its spin splittings have had only one test against measurement (Sakano et al., arXiv:1205.3005)."}, "notes": ["The bands, and so the gap, were made self-consistent with spin–orbit coupling, with no atom moved.", "The crystal has an inversion, which with time reversal keeps every level twofold, so no band's spins are split.", "The remaining notes are on the crystal's structure and ground state.", "The gap of a halide in r²SCAN is typically 25 to 35% too narrow, by our tests."], "structure": {"cell": {"a": 6.671, "c": 11.44}, "sites": [["Cs", "2b", 0, 0, 0], ["K", "2c", "1/3", "2/3", 0.25], ["Ce", "2d", "2/3", "1/3", 0.25], ["F", "12i", 0.053, 0.4011, 0.6475]], "relaxed_in": "r²SCAN", "starting_structure": "a calculated one from the Alexandria database"}, "values": {"r²SCAN_gap_without_the_coupling_eV": 3.58, "r²SCAN_gap_with_the_coupling_eV": 3.39, "valence_top_at": "Γ", "conduction_bottom_at": "M", "valence_spin_splitting_meV": 0, "valence_spin_splitting_coefficient_α_eV_Å": 0, "conduction_spin_splitting_meV": 0, "conduction_spin_splitting_coefficient_α_eV_Å": 0}, "ground_state": {"method": "r²SCAN", "program": "dft", "energy_above_hull_meV_per_atom": 56, "magnetic_order": "none"}, "notes_on_the_results": {"notes": ["Without the coupling, neither edge is a threefold level that lies clear of the other bands, so no split-off energy is given."]}, "run_times": {"this_property": ["r²SCAN+SOC single point with band energies (18 atoms, 32 k-points, with a search for the band edges over many further k-points): 14 s on 16 vCPUs (AMD EPYC)."]}}